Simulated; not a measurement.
{"material": "amorphous SiO₂/largely crystalline HfO₂ with an oxide layer of 50% Ce and 50% Mg", "family": "dipole layers between amorphous silica and largely crystalline hafnia", "design": {"dopant": "Ce", "codopant": "Mg", "share": 50}, "added_cations_1e14_per_cm2": {"Ce": 3.63, "Mg": 3.63}, "method": "Learned potentials made this structure. NEP89 quenched the two films, and PET-MAD relaxed them, and then, with every mass set to 25 u, melted the middle of the stack at 5000 K, held it at 3200 K for 4.5 ps, cooled it to 1400 K in 9 ps and then to 100 K, and relaxed it. r²SCAN at 500 eV (PAW, Γ point, dipole correction) then relaxed it for up to 12 steps, towards 0.12 eV/Å. Atoms tagged 0 stayed where the potentials put them, and those tagged 2 moved as one body. The undoped stacks' and crystalline oxides' values were calculated beforehand in the DFT code, with the same PAW files. A threshold shift is the vacuum step of a blank, which is the same stack with a layer of HfO₂, less this stack's.", "check_against_measurements": "This method missed its check: for six elements, differences between mean shifts were 0.32 V off, where 0.25 was allowed and predicting no change gives 0.44. That supports a large change's direction, and not its size. The other quantities are unchecked. No measured shift was compared for Ce.", "limits": "There is no silicon channel, gate metal or fixed charge, and the layer was put at the interface by hand. The potentials have no explicit long-range electrostatics. PET-MAD's energies favour large dipoles more than r²SCAN's do, so it probably exaggerates differences between layers. The slab's free faces can set its gap. The melt's height is fixed by an assumed volume for each oxide, which the added thickness mostly repeats.", "note": "This is one small glass. Its step scatters from glass to glass by 0.6 to 1.2 V, depending on the layer, so only the mean of many is a prediction. A state's shares are as the DFT code divides it among the atoms, and another division would give other shares.", "zero_of_the_shifts": "The blank only adds HfO₂ to HfO₂, which should shift nothing, yet its vacuum step lies 0.26 ± 0.05 V from that of the stack with no layer, for an unknown cause. So the zero of these shifts is unsure by about that much, and those from the blank were mostly more negative than the measured ones.", "threshold_shift_of_all_cells_V": {"mean": -0.422, "standard_error": 0.064, "cells": 125, "mean_from_the_stack_with_no_layer": -0.147}, "r2SCAN": {"vacuum_step_hafnia_less_silica_eV": -1.117, "slab_gap_eV": 1.554, "highest_filled_state_shares": {"O": 0.95, "Si": 0.0, "Hf": 0.05, "Mg": 0.0, "Ce": 0.0}, "lowest_empty_state_shares": {"O": 0.04, "Si": 0.0, "Hf": 0.0, "Mg": 0.0, "Ce": 0.96}, "threshold_shift_V": 0.063, "largest_force_left_eV_per_angstrom": 0.05, "dopants": {"Ce": {"effective_coordination_number": 5.01, "oxygen_bond_angstrom": 2.228, "share_of_its_oxygens_on_Si": 0.38, "share_of_its_oxygens_on_Hf": 0.5}, "Mg": {"effective_coordination_number": 3.88, "oxygen_bond_angstrom": 2.001, "share_of_its_oxygens_on_Si": 0.77, "share_of_its_oxygens_on_Hf": 0.08}}, "Si_O_Si_bridges": 40, "oxygens_on_one_Si": 16, "O_O_bonds": 0}, "structure_from_the_learned_potentials": {"cell_angstrom": [10.5, 10.5, 29.0], "elements": "O Si O O O Si Si Si Si O O Si O O Si O O Si O O O Si O O O O O Si Si Si O O O O O Si O Si O Si O O O Si Si O O O Si Si O O Si O Si O O O O O O Si O O Si O O O O O O Si Hf O O Hf O Hf O Hf O O Hf O Hf O O O O O Hf Hf Hf O O Hf O O O Hf O Hf O Hf O O O O Hf Hf Hf Hf O Hf O O O Hf O O O O O Hf O Hf O O O O Hf O O O O Hf O O O O O Hf O O O O Mg O O Ce O O O Mg O O Ce O O Mg Ce O Mg Ce", "tags": "00010110100001111010110111100011010001011100000110011110100001100101011122221121112222111111222122112222111122111222211221212211111221112122221111111111111111111111", "positions_angstrom": [[9.705, 2.914, 5.466], [5.353, 4.503, 6.877], [2.316, 9.972, 5.991], [6.633, 2.926, 10.23], [0.91, 6.389, 7.807], [7.515, 7.67, 16.658], [9.556, 0.719, 11.665], [0.956, 6.766, 6.208], [0.819, 7.761, 13.701], [6.154, 0.969, 8.073], [7.594, 1.298, 5.904], [10.492, 2.656, 8.617], [0.578, 3.699, 7.521], [0.007, 10.384, 10.64], [6.811, 1.564, 11.027], [1.724, 7.16, 10.298], [2.385, 9.735, 10.27], [9.18, 1.547, 6.243], [5.664, 0.334, 10.509], [6.654, 5.392, 6.498], [2.158, 3.056, 11.202], [2.572, 8.308, 11.107], [1.204, 1.643, 8.994], [5.75, 5.064, 16.012], [9.383, 0.322, 16.062], [6.69, 1.862, 12.59], [8.27, 5.083, 13.026], [7.882, 5.614, 7.503], [3.874, 9.891, 6.528], [2.011, 6.292, 8.992], [9.979, 7.003, 13.044], [6.45, 5.883, 10.401], [5.508, 2.968, 6.36], [1.328, 6.624, 14.732], [10.183, 0.298, 5.893], [0.75, 9.684, 6.456], [4.953, 0.424, 5.825], [7.656, 7.018, 9.885], [9.308, 1.839, 7.841], [3.332, 3.473, 10.092], [10.421, 2.049, 12.17], [2.499, 1.975, 15.131], [0.666, 5.363, 5.384], [6.073, 1.426, 6.507], [3.725, 6.947, 6.69], [9.153, 5.271, 6.659], [5.13, 4.514, 8.498], [2.414, 4.707, 9.351], [9.427, 5.76, 12.076], [10.303, 4.247, 6.2], [4.221, 5.457, 6.232], [10.142, 3.383, 9.991], [1.131, 0.016, 9.471], [8.274, 0.992, 10.702], [6.255, 4.387, 9.661], [3.804, 10.355, 8.092], [0.21, 4.743, 12.023], [2.442, 7.147, 5.754], [4.506, 8.368, 6.453], [0.769, 9.697, 8.09], [0.193, 8.203, 5.991], [4.61, 5.469, 14.908], [7.142, 8.353, 10.529], [7.91, 7.113, 8.154], [4.909, 0.551, 9.042], [7.774, 0.915, 18.1], [7.689, 4.542, 8.724], [3.986, 2.04, 9.452], [3.37, 6.848, 8.286], [4.14, 7.904, 11.333], [8.982, 6.368, 10.641], [0.559, 3.312, 11.347], [0.859, 6.654, 23.177], [0.851, 2.652, 21.609], [0.859, 5.177, 21.793], [4.357, 1.4, 23.189], [2.551, 1.256, 19.639], [2.539, 10.265, 18.238], [2.608, 5.503, 23.609], [0.95, 2.556, 19.394], [0.505, 9.116, 14.487], [7.901, 8.859, 17.776], [6.106, 4.063, 22.083], [6.109, 0.251, 23.616], [0.855, 1.396, 23.189], [7.855, 10.43, 21.795], [7.866, 3.796, 17.974], [0.798, 3.805, 17.792], [4.147, 6.997, 14.67], [2.603, 3.728, 20.014], [6.181, 4.921, 18.044], [4.251, 2.524, 19.516], [7.857, 6.652, 23.18], [4.354, 7.9, 21.602], [0.857, 10.432, 21.788], [9.627, 5.001, 18.134], [2.606, 2.693, 23.564], [7.852, 2.653, 21.604], [9.713, 1.362, 19.579], [9.626, 10.428, 18.141], [6.109, 7.943, 23.557], [7.856, 1.401, 23.188], [4.358, 10.428, 21.8], [2.607, 4.061, 22.088], [0.727, 6.386, 17.648], [2.781, 6.578, 19.278], [5.876, 9.606, 13.592], [4.552, 3.708, 17.889], [6.107, 9.315, 22.085], [9.606, 9.317, 22.074], [6.021, 10.414, 18.309], [1.345, 5.257, 16.156], [6.137, 3.847, 19.923], [4.358, 6.648, 23.184], [2.601, 7.946, 23.554], [9.599, 2.697, 23.565], [7.853, 7.903, 21.594], [1.009, 7.524, 19.392], [0.918, 1.032, 17.66], [9.608, 5.508, 23.607], [4.356, 5.176, 21.794], [7.94, 6.359, 17.624], [9.607, 7.948, 23.544], [4.333, 7.699, 19.543], [4.354, 2.649, 21.604], [2.606, 9.314, 22.08], [0.802, 9.064, 18.13], [2.607, 9.038, 19.971], [9.626, 6.514, 19.6], [6.199, 9.056, 19.913], [7.94, 7.686, 19.536], [9.608, 0.253, 23.605], [6.107, 5.501, 23.608], [9.374, 9.127, 19.899], [4.296, 1.122, 17.866], [7.844, 2.402, 19.51], [2.602, 0.251, 23.608], [5.921, 7.666, 16.583], [7.856, 5.18, 21.792], [0.859, 7.902, 21.591], [6.104, 2.694, 23.558], [9.605, 4.065, 22.088], [5.998, 6.523, 19.3], [5.997, 1.336, 19.757], [9.634, 3.842, 19.893], [5.969, 10.43, 16.181], [8.97, 6.066, 14.66], [8.266, 7.716, 15.288], [3.268, 4.653, 15.463], [4.523, 8.893, 15.458], [6.237, 2.419, 14.997], [2.691, 9.953, 16.138], [9.902, 4.906, 15.915], [5.775, 9.078, 11.643], [9.046, 0.109, 13.064], [4.578, 4.261, 10.807], [7.364, 0.396, 14.481], [5.189, 4.995, 13.453], [1.88, 8.25, 12.566], [6.696, 3.696, 13.452], [0.868, 0.53, 15.281], [4.3, 9.048, 18.033], [4.836, 5.962, 11.724], [4.356, 2.48, 15.941]]}, "structure_after_r2SCAN": {"cell_angstrom": [10.5, 10.5, 29.0], "elements": "O Si O O O Si Si Si Si O O Si O O Si O O Si O O O Si O O O O O Si Si Si O O O O O Si O Si O Si O O O Si Si O O O Si Si O O Si O Si O O O O O O Si O O Si O O O O O O Si Hf O O Hf O Hf O Hf O O Hf O Hf O O O O O Hf Hf Hf O O Hf O O O Hf O Hf O Hf O O O O Hf Hf Hf Hf O Hf O O O Hf O O O O O Hf O Hf O O O O Hf O O O O Hf O O O O O Hf O O O O Mg O O Ce O O O Mg O O Ce O O Mg Ce O Mg Ce", "tags": "00010110100001111010110111100011010001011100000110011110100001100101011122221121112222111111222122112222111122111222211221212211111221112122221111111111111111111111", "positions_angstrom": [[9.705, 2.914, 5.466], [5.353, 4.503, 6.877], [2.316, 9.972, 5.991], [6.607, 2.937, 10.175], [0.91, 6.389, 7.807], [7.388, 8.007, 16.416], [9.541, 0.758, 11.611], [0.956, 6.766, 6.208], [0.803, 7.98, 13.582], [6.154, 0.969, 8.073], [7.594, 1.298, 5.904], [10.492, 2.656, 8.617], [0.578, 3.699, 7.521], [0.015, 10.401, 10.634], [6.828, 1.596, 10.972], [1.737, 7.186, 10.288], [2.405, 9.789, 10.211], [9.18, 1.547, 6.243], [5.688, 0.357, 10.5], [6.654, 5.392, 6.498], [2.168, 3.062, 11.203], [2.596, 8.37, 11.03], [1.204, 1.643, 8.994], [5.74, 5.445, 15.789], [9.233, 0.63, 15.808], [6.742, 1.97, 12.526], [8.259, 5.233, 12.932], [7.882, 5.614, 7.503], [3.874, 9.891, 6.528], [2.011, 6.292, 8.992], [10.015, 7.123, 12.931], [6.464, 5.909, 10.376], [5.508, 2.968, 6.36], [1.378, 6.944, 14.662], [10.183, 0.298, 5.893], [0.75, 9.684, 6.456], [4.953, 0.424, 5.825], [7.682, 7.036, 9.863], [9.308, 1.839, 7.841], [3.346, 3.475, 10.088], [10.426, 2.067, 12.168], [2.357, 2.344, 14.867], [0.666, 5.363, 5.384], [6.073, 1.426, 6.507], [3.725, 6.947, 6.69], [9.153, 5.271, 6.659], [5.13, 4.514, 8.498], [2.412, 4.714, 9.36], [9.474, 5.835, 12.014], [10.303, 4.247, 6.2], [4.221, 5.457, 6.232], [10.153, 3.391, 9.992], [1.127, 0.032, 9.451], [8.298, 1.062, 10.614], [6.258, 4.411, 9.648], [3.804, 10.355, 8.092], [0.226, 4.777, 12.016], [2.442, 7.147, 5.754], [4.506, 8.368, 6.453], [0.769, 9.697, 8.09], [0.193, 8.203, 5.991], [4.57, 5.737, 14.697], [7.179, 8.365, 10.53], [7.91, 7.113, 8.154], [4.909, 0.551, 9.042], [7.625, 1.254, 17.84], [7.689, 4.542, 8.724], [3.985, 2.036, 9.457], [3.37, 6.848, 8.286], [4.161, 7.969, 11.218], [9.038, 6.388, 10.559], [0.573, 3.339, 11.344], [0.72, 7.029, 22.907], [0.712, 3.027, 21.339], [0.72, 5.552, 21.523], [4.218, 1.775, 22.92], [2.404, 1.606, 19.382], [2.4, 10.622, 17.978], [2.47, 5.879, 23.339], [0.811, 2.896, 19.16], [0.423, 9.37, 14.267], [7.781, 9.208, 17.505], [5.968, 4.438, 21.813], [5.97, 0.627, 23.346], [0.717, 1.772, 22.919], [7.716, 10.806, 21.525], [7.756, 4.137, 17.725], [0.676, 4.113, 17.552], [4.168, 7.254, 14.329], [2.47, 4.09, 19.731], [6.077, 5.258, 17.805], [4.108, 2.892, 19.246], [7.719, 7.028, 22.91], [4.215, 8.276, 21.332], [0.718, 10.807, 21.518], [9.511, 5.353, 17.902], [2.467, 3.069, 23.294], [7.714, 3.028, 21.334], [9.567, 1.715, 19.32], [9.487, 10.77, 17.903], [5.971, 8.318, 23.287], [7.718, 1.777, 22.918], [4.219, 10.803, 21.53], [2.468, 4.437, 21.818], [0.633, 6.688, 17.451], [2.66, 6.938, 19.032], [5.797, 9.796, 13.476], [4.48, 4.015, 17.591], [5.968, 9.69, 21.815], [9.468, 9.693, 21.804], [5.861, 10.772, 18.064], [1.278, 5.508, 16.004], [5.999, 4.208, 19.663], [4.219, 7.023, 22.914], [2.462, 8.321, 23.284], [9.461, 3.073, 23.296], [7.714, 8.278, 21.325], [0.877, 7.882, 19.138], [0.768, 1.36, 17.382], [9.47, 5.883, 23.337], [4.218, 5.552, 21.524], [7.832, 6.702, 17.359], [9.469, 8.324, 23.274], [4.204, 8.057, 19.282], [4.215, 3.024, 21.334], [2.467, 9.689, 21.81], [0.66, 9.4, 17.846], [2.465, 9.401, 19.696], [9.484, 6.883, 19.352], [6.058, 9.422, 19.645], [7.807, 8.041, 19.284], [9.47, 0.629, 23.335], [5.969, 5.877, 23.338], [9.235, 9.494, 19.631], [4.134, 1.464, 17.622], [7.703, 2.747, 19.247], [2.464, 0.626, 23.338], [5.793, 8.027, 16.365], [7.718, 5.556, 21.522], [0.721, 8.278, 21.321], [5.965, 3.069, 23.288], [9.467, 4.44, 21.818], [5.875, 6.891, 19.028], [5.851, 1.696, 19.497], [9.508, 4.202, 19.639], [5.756, 10.778, 15.941], [8.814, 6.369, 14.503], [8.121, 8.067, 15.03], [3.233, 4.952, 15.288], [4.387, 9.17, 15.205], [6.2, 2.695, 14.866], [2.573, 10.333, 15.857], [9.824, 5.244, 15.704], [5.798, 9.11, 11.607], [8.947, 0.164, 12.972], [4.584, 4.279, 10.789], [7.317, 0.604, 14.4], [5.14, 5.112, 13.302], [1.915, 8.42, 12.485], [6.695, 3.884, 13.306], [0.759, 0.824, 15.024], [4.143, 9.391, 17.759], [4.796, 6.051, 11.591], [4.25, 2.734, 15.665]]}, "run_times": ["melt and quench of 2 cells with the learned potential PET-MAD, 64 runs (164 atoms): 2,116 to 5,305 s each on 4 vCPUs (AMD EPYC, Intel Xeon).", "r²SCAN relaxation, 128 runs (164 atoms): 418 to 20,547 s each on 16 vCPUs (AMD EPYC, Intel Xeon).", "HSE06 single point, 4 runs (164 atoms): 503 to 865 s each on 16 vCPUs (AMD EPYC, Intel Xeon)."]}